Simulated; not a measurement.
{"material": "amorphous SiO₂/largely crystalline HfO₂ with an oxide layer of 75% Zr and 25% Nb", "family": "dipole layers between amorphous silica and largely crystalline hafnia", "design": {"dopant": "Nb", "codopant": "Zr", "share": 75}, "added_cations_1e14_per_cm2": {"Nb": 1.81, "Zr": 5.44}, "method": "Learned potentials made this structure. NEP89 quenched the two films, and PET-MAD relaxed them, and then, with every mass set to 25 u, melted the middle of the stack at 5000 K, held it at 3200 K for 4.5 ps, cooled it to 1400 K in 9 ps and then to 100 K, and relaxed it. r²SCAN at 500 eV (PAW, Γ point, dipole correction) then relaxed it for up to 12 steps, towards 0.12 eV/Å. Atoms tagged 0 stayed where the potentials put them, and those tagged 2 moved as one body. The undoped stacks' and crystalline oxides' values were calculated beforehand in the DFT code, with the same PAW files. A threshold shift is the vacuum step of a blank, which is the same stack with a layer of HfO₂, less this stack's.", "check_against_measurements": "This method missed its check: for six elements, differences between mean shifts were 0.32 V off, where 0.25 was allowed and predicting no change gives 0.44. That supports a large change's direction, and not its size. The other quantities are unchecked. No measured shift was compared for Nb. No measured shift was compared for Zr.", "limits": "There is no silicon channel, gate metal or fixed charge, and the layer was put at the interface by hand. The potentials have no explicit long-range electrostatics. PET-MAD's energies favour large dipoles more than r²SCAN's do, so it probably exaggerates differences between layers. The slab's free faces can set its gap. The melt's height is fixed by an assumed volume for each oxide, which the added thickness mostly repeats.", "note": "This is one small glass. Its step scatters from glass to glass by 0.6 to 1.2 V, depending on the layer, so only the mean of many is a prediction. A state's shares are as the DFT code divides it among the atoms, and another division would give other shares.", "zero_of_the_shifts": "The blank only adds HfO₂ to HfO₂, which should shift nothing, yet its vacuum step lies 0.26 ± 0.05 V from that of the stack with no layer, for an unknown cause. So the zero of these shifts is unsure by about that much, and those from the blank were mostly more negative than the measured ones. This layer's mean shift is negative from the blank and positive from the stack with no layer, so the calculation doesn't show which way it moves a threshold.", "threshold_shift_of_all_cells_V": {"mean": -0.087, "standard_error": 0.065, "cells": 128, "mean_from_the_stack_with_no_layer": 0.178}, "r2SCAN": {"vacuum_step_hafnia_less_silica_eV": -2.174, "slab_gap_eV": 3.091, "highest_filled_state_shares": {"O": 0.95, "Si": 0.01, "Hf": 0.01, "Zr": 0.03, "Nb": 0.0}, "lowest_empty_state_shares": {"O": 0.32, "Si": 0.0, "Hf": 0.07, "Zr": 0.01, "Nb": 0.6}, "threshold_shift_V": 1.072, "largest_force_left_eV_per_angstrom": 0.075, "dopants": {"Nb": {"effective_coordination_number": 4.98, "oxygen_bond_angstrom": 1.952, "share_of_its_oxygens_on_Si": 0.09, "share_of_its_oxygens_on_Hf": 0.82}, "Zr": {"effective_coordination_number": 5.67, "oxygen_bond_angstrom": 2.115, "share_of_its_oxygens_on_Si": 0.26, "share_of_its_oxygens_on_Hf": 0.7}}, "Si_O_Si_bridges": 43, "oxygens_on_one_Si": 10, "O_O_bonds": 0}, "structure_from_the_learned_potentials": {"cell_angstrom": [10.5, 10.5, 29.0], "elements": "O Si O Si O O Si Si O Si O Si O O O O Si O O O O Si Si O O O Si O O O O O Si O O O O Si O O O O Si O O Si Si Si O O O Si O O Si O O O O O O Si Si O O O O O Si Si Si Si O O O O O Hf O Hf O Hf O O O O Hf O O O Hf O O O Hf Hf O O O O O Hf O O O Hf O O O O O Hf Hf Hf Hf Hf Hf O O Hf O O O O Hf Hf O Hf O O Hf O Hf O O O O Hf Hf Hf O O O O O O O Zr Zr O O O Zr O O O O O O Nb Zr O O Zr O Zr O Nb O", "tags": "1100011110000011101010000110011010101000100101000000110010011111111111001212111211112212122112111112212212221221121221222122121222221111221212111111111111111111111111111", "positions_angstrom": [[6.737, 1.202, 14.24], [5.906, 0.797, 9.9], [5.775, 4.204, 5.37], [0.482, 7.724, 6.013], [7.397, 4.171, 7.38], [2.697, 3.46, 9.734], [2.328, 2.203, 10.737], [3.247, 8.521, 12.226], [6.016, 3.905, 13.428], [7.151, 4.893, 5.933], [1.87, 5.605, 8.248], [2.647, 4.184, 8.259], [4.549, 8.046, 6.271], [10.038, 4.964, 7.244], [6.631, 2.17, 9.354], [7.382, 5.224, 10.01], [6.603, 6.578, 9.547], [0.224, 9.252, 5.468], [7.846, 7.589, 9.285], [6.677, 8.81, 7.384], [4.654, 0.122, 9.067], [1.114, 0.074, 5.921], [10.056, 5.0, 5.613], [2.691, 8.866, 8.174], [0.391, 0.531, 7.289], [9.146, 5.241, 12.034], [9.683, 5.044, 13.545], [0.072, 7.45, 7.588], [1.223, 1.496, 5.14], [10.065, 5.691, 9.679], [0.819, 2.314, 11.394], [8.544, 4.627, 5.109], [3.216, 9.911, 9.419], [0.797, 4.043, 5.133], [2.408, 4.961, 14.052], [3.434, 2.932, 5.424], [6.99, 10.097, 9.82], [5.918, 7.465, 6.902], [4.088, 4.281, 7.523], [10.306, 6.548, 5.131], [2.579, 9.771, 13.016], [8.363, 1.619, 7.474], [0.286, 5.98, 8.269], [9.063, 3.262, 10.426], [2.669, 10.062, 5.974], [6.709, 5.254, 13.976], [9.507, 0.617, 8.097], [7.537, 9.067, 8.729], [5.611, 6.534, 8.194], [2.092, 7.518, 5.961], [8.942, 9.605, 8.201], [4.738, 3.371, 6.327], [0.18, 6.275, 13.817], [9.891, 1.028, 9.608], [7.131, 2.637, 7.864], [1.788, 3.089, 7.386], [6.571, 6.436, 12.924], [5.706, 2.26, 7.097], [6.842, 6.506, 5.965], [4.762, 8.415, 12.794], [3.18, 2.456, 12.138], [9.773, 1.887, 10.965], [6.169, 7.836, 12.248], [5.795, 7.329, 10.726], [2.398, 0.76, 9.943], [0.808, 1.188, 14.492], [5.528, 1.116, 11.426], [3.256, 8.87, 10.647], [1.803, 6.484, 13.889], [8.913, 4.866, 10.502], [1.808, 2.898, 5.749], [3.081, 8.616, 6.609], [5.434, 0.373, 16.63], [2.011, 9.039, 23.887], [7.441, 0.68, 18.221], [5.511, 9.037, 23.883], [2.036, 7.972, 19.861], [0.217, 6.95, 19.715], [10.466, 3.665, 13.881], [3.762, 2.64, 23.449], [0.408, 3.032, 18.139], [3.713, 1.724, 19.859], [7.863, 8.226, 15.329], [3.74, 5.436, 18.278], [3.764, 4.109, 22.058], [7.263, 4.108, 22.068], [3.573, 1.511, 16.497], [2.02, 6.596, 23.832], [0.095, 0.509, 18.042], [0.261, 4.112, 22.071], [7.26, 2.635, 23.454], [6.119, 5.83, 15.393], [5.542, 0.339, 20.148], [9.01, 6.595, 23.839], [3.846, 6.925, 19.725], [0.266, 1.651, 19.777], [0.468, 5.547, 18.285], [5.562, 8.112, 19.977], [2.059, 5.498, 20.267], [2.015, 3.788, 23.879], [7.265, 1.383, 21.868], [1.414, 9.615, 14.554], [3.769, 6.638, 21.873], [0.254, 1.386, 21.873], [9.122, 2.801, 19.933], [5.514, 5.227, 22.356], [0.259, 9.358, 22.074], [7.264, 6.636, 21.877], [5.495, 5.512, 20.269], [3.76, 9.358, 22.067], [9.009, 3.787, 23.887], [7.141, 1.531, 16.206], [2.036, 4.293, 18.654], [3.762, 7.889, 23.46], [2.035, 9.485, 18.42], [0.261, 7.891, 23.467], [9.011, 5.228, 22.363], [1.89, 0.197, 20.141], [5.512, 1.344, 23.819], [7.261, 7.888, 23.463], [3.76, 1.383, 21.868], [9.076, 0.234, 20.202], [7.263, 9.355, 22.069], [5.513, 6.594, 23.833], [7.132, 6.855, 19.741], [0.26, 2.64, 23.457], [3.592, 2.945, 18.094], [5.512, 10.471, 22.35], [0.263, 6.638, 21.882], [9.009, 9.039, 23.891], [2.01, 10.475, 22.356], [5.509, 3.786, 23.88], [9.218, 4.285, 18.277], [0.222, 8.473, 18.18], [8.974, 5.539, 20.061], [8.905, 8.052, 19.879], [2.009, 1.348, 23.824], [9.01, 10.475, 22.357], [7.292, 1.93, 19.834], [2.014, 5.228, 22.357], [6.272, 6.015, 18.026], [9.007, 1.345, 23.83], [10.139, 9.293, 13.818], [5.393, 2.867, 19.817], [3.83, 8.435, 18.168], [1.977, 7.697, 14.972], [2.431, 7.135, 12.5], [1.894, 2.991, 13.92], [10.494, 1.77, 16.286], [2.197, 10.405, 16.406], [8.788, 2.894, 16.675], [1.992, 2.813, 20.102], [5.462, 9.688, 18.424], [8.847, 0.482, 15.714], [7.204, 8.423, 17.954], [8.286, 5.075, 14.399], [5.736, 3.105, 16.759], [1.916, 2.79, 16.056], [7.312, 8.945, 12.524], [5.422, 4.212, 18.264], [5.248, 2.112, 13.107], [3.648, 0.425, 18.37], [7.27, 3.753, 18.724], [8.463, 10.21, 13.573], [3.854, 1.895, 14.56], [8.994, 9.568, 18.522], [9.03, 1.085, 12.16], [7.349, 6.91, 16.397], [8.738, 5.929, 17.095]]}, "structure_after_r2SCAN": {"cell_angstrom": [10.5, 10.5, 29.0], "elements": "O Si O Si O O Si Si O Si O Si O O O O Si O O O O Si Si O O O Si O O O O O Si O O O O Si O O O O Si O O Si Si Si O O O Si O O Si O O O O O O Si Si O O O O O Si Si Si Si O O O O O Hf O Hf O Hf O O O O Hf O O O Hf O O O Hf Hf O O O O O Hf O O O Hf O O O O O Hf Hf Hf Hf Hf Hf O O Hf O O O O Hf Hf O Hf O O Hf O Hf O O O O Hf Hf Hf O O O O O O O Zr Zr O O O Zr O O O O O O Nb Zr O O Zr O Zr O Nb O", "tags": "1100011110000011101010000110011010101000100101000000110010011111111111001212111211112212122112111112212212221221121221222122121222221111221212111111111111111111111111111", "positions_angstrom": [[6.521, 1.451, 14.057], [5.842, 0.824, 9.84], [5.775, 4.204, 5.37], [0.482, 7.724, 6.013], [7.397, 4.171, 7.38], [2.646, 3.481, 9.724], [2.194, 2.21, 10.641], [3.046, 8.532, 12.179], [5.701, 4.167, 13.223], [7.151, 4.893, 5.933], [1.87, 5.605, 8.248], [2.647, 4.184, 8.259], [4.549, 8.046, 6.271], [10.038, 4.964, 7.244], [6.591, 2.2, 9.346], [7.317, 5.266, 10.048], [6.548, 6.616, 9.56], [0.224, 9.252, 5.468], [7.81, 7.616, 9.354], [6.677, 8.81, 7.384], [4.57, 0.179, 9.019], [1.114, 0.074, 5.921], [10.056, 5.0, 5.613], [2.691, 8.866, 8.174], [0.391, 0.531, 7.289], [9.113, 4.944, 12.008], [9.429, 4.995, 13.579], [0.072, 7.45, 7.588], [1.223, 1.496, 5.14], [10.024, 5.721, 9.679], [0.697, 2.41, 11.358], [8.544, 4.627, 5.109], [3.153, 9.946, 9.382], [0.797, 4.043, 5.133], [2.082, 5.017, 13.804], [3.434, 2.932, 5.424], [6.93, 10.136, 9.752], [5.918, 7.465, 6.902], [4.088, 4.281, 7.523], [10.306, 6.548, 5.131], [2.42, 9.811, 12.961], [8.363, 1.619, 7.474], [0.286, 5.98, 8.269], [9.0, 3.268, 10.154], [2.669, 10.062, 5.974], [6.485, 5.449, 13.805], [9.507, 0.617, 8.097], [7.537, 9.067, 8.729], [5.611, 6.534, 8.194], [2.092, 7.518, 5.961], [8.942, 9.605, 8.201], [4.738, 3.371, 6.327], [-0.145, 6.292, 13.78], [9.89, 0.994, 9.615], [7.131, 2.637, 7.864], [1.788, 3.089, 7.386], [6.68, 6.615, 12.733], [5.706, 2.26, 7.097], [6.842, 6.506, 5.965], [4.526, 8.247, 12.791], [3.047, 2.458, 12.02], [9.646, 1.947, 10.88], [5.982, 7.943, 12.14], [5.632, 7.406, 10.63], [2.273, 0.777, 9.872], [0.644, 1.296, 14.264], [5.402, 1.158, 11.347], [3.192, 8.943, 10.632], [1.475, 6.55, 13.739], [8.859, 4.852, 10.432], [1.808, 2.898, 5.749], [3.081, 8.616, 6.609], [5.166, 0.738, 16.422], [1.721, 9.471, 23.586], [7.15, 1.109, 17.986], [5.221, 9.469, 23.582], [1.736, 8.342, 19.594], [-0.101, 7.359, 19.408], [10.169, 3.66, 14.177], [3.472, 3.072, 23.148], [0.119, 3.437, 17.778], [3.436, 2.137, 19.567], [7.506, 8.654, 15.025], [3.449, 5.799, 17.963], [3.474, 4.541, 21.757], [6.973, 4.54, 21.766], [3.268, 1.708, 16.27], [1.73, 7.028, 23.531], [-0.131, 0.896, 17.737], [-0.029, 4.544, 21.77], [6.97, 3.067, 23.153], [5.843, 6.187, 15.119], [5.257, 0.767, 19.885], [8.72, 7.027, 23.538], [3.569, 7.291, 19.424], [-0.011, 2.047, 19.448], [0.168, 5.938, 18.002], [5.301, 8.509, 19.72], [1.802, 5.877, 19.954], [1.725, 4.22, 23.578], [6.975, 1.815, 21.567], [1.164, 9.707, 14.425], [3.479, 7.07, 21.572], [-0.036, 1.818, 21.572], [8.86, 3.227, 19.616], [5.224, 5.659, 22.054], [-0.031, 9.79, 21.772], [6.974, 7.068, 21.576], [5.2, 5.922, 19.971], [3.47, 9.79, 21.766], [8.719, 4.219, 23.586], [6.868, 1.887, 15.998], [1.75, 4.677, 18.333], [3.472, 8.321, 23.159], [1.74, 9.839, 18.185], [-0.029, 8.323, 23.166], [8.721, 5.66, 22.062], [1.588, 0.605, 19.877], [5.222, 1.776, 23.518], [6.971, 8.32, 23.162], [3.47, 1.815, 21.566], [8.824, 0.648, 19.896], [6.973, 9.787, 21.768], [5.223, 7.026, 23.532], [6.861, 7.253, 19.431], [-0.03, 3.072, 23.156], [3.351, 3.301, 17.781], [5.222, 10.903, 22.049], [-0.027, 7.07, 21.58], [8.719, 9.471, 23.59], [1.72, 10.907, 22.055], [5.219, 4.218, 23.579], [8.924, 4.682, 17.979], [-0.065, 8.852, 17.882], [8.693, 5.971, 19.786], [8.598, 8.483, 19.544], [1.719, 1.78, 23.523], [8.72, 10.907, 22.056], [7.007, 2.387, 19.561], [1.724, 5.66, 22.056], [5.906, 6.484, 17.723], [8.717, 1.777, 23.529], [9.862, 9.432, 13.711], [5.103, 3.288, 19.534], [3.556, 8.785, 17.927], [1.67, 7.753, 14.825], [2.079, 7.226, 12.353], [1.734, 3.012, 13.691], [10.162, 2.231, 15.897], [2.038, 10.518, 16.172], [8.425, 3.258, 16.476], [1.702, 3.215, 19.772], [5.171, 10.047, 18.212], [8.589, 0.796, 15.571], [6.898, 8.851, 17.647], [7.987, 5.065, 14.315], [5.565, 3.547, 16.486], [1.688, 2.935, 15.823], [6.982, 9.185, 12.366], [5.133, 4.604, 17.958], [5.07, 2.308, 12.908], [3.354, 0.759, 18.158], [6.981, 4.258, 18.529], [8.174, 10.343, 13.49], [3.661, 2.15, 14.373], [8.731, 10.015, 18.187], [8.841, 1.255, 12.087], [6.995, 7.345, 16.139], [8.387, 6.39, 16.86]]}, "run_times": ["melt and quench of 2 cells with the learned potential PET-MAD, 64 runs (169 atoms): 2,537 to 5,374 s each on 4 vCPUs (AMD EPYC, Intel Xeon).", "r²SCAN relaxation, 128 runs (169 atoms): 93 to 1,081 s each on 16 vCPUs (AMD EPYC, Intel Xeon).", "HSE06 single point, 4 runs (169 atoms): 486 to 819 s each on 16 vCPUs (AMD EPYC, Intel Xeon)."]}